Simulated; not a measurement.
{"formula": "AgTiF5", "space_group": "Immm", "property": "Seebeck coefficient against doping and temperature", "of": {"carriers": "holes"}, "method": {"name": "Boltzmann equation at a constant relaxation time, on r²SCAN's bands with spin–orbit coupling", "program": "The DFT code and BoltzTraP2 26.3.1", "known_error": "In our only tests with gaps over 1 eV in r²SCAN, on three oxides and TiCoSb, whose gaps reach 2.2 eV, it fell short of all 14 measured coefficients, typically by a third."}, "notes": ["BoltzTraP2 interpolated the bands from 181 k-points that symmetry leaves distinct, and misses further points near the edges by about 1 meV.", "Each mass is that of one parabolic band with as many holes and the same conductivity or Seebeck coefficient.", "The values without an axis are for grains of all orientations side by side.", "While one sign of carrier conducts, the coefficient depends on how the relaxation time changes with energy, and not on its length. The second set of values has scattering in proportion to the density of states, which in doped crystals missed measurements by more, nearly always falling short, and sometimes had the wrong sign.", "Doping only moves the Fermi level in the static crystal's bands, which is crude at 10²¹ per cm³. Phonon drag and polarons are left out, and whether the crystal can be so doped or so heated isn't calculated.", "The remaining notes are on the crystal's structure and ground state.", "r²SCAN puts Cu's and Ag's filled d levels too high, so such a compound's gap is typically 1 to 2 eV too narrow, and can close."], "caution": "Some of these results are doubtful; see the notes after them.", "structure": {"cell": {"a": 3.897, "b": 6.775, "c": 8.36}, "sites": [["Ag", "2a", 0, 0, 0], ["Ti", "2c", 0.5, 0.5, 0], ["F", "2d", 0.5, 0, 0.5], ["F", "4h", 0, 0.274, 0.5], ["F", "4i", 0, 0, 0.281]], "relaxed_in": "r²SCAN", "starting_structure": "a calculated one from the Alexandria database"}, "values": {"net_doping_per_cm3": [1e+18, 1e+19, 1e+20, 1e+21], "seebeck_coefficient_microvolt_per_K": {"300 K": [761, 563, 366, 181], "600 K": [822, 624, 426, 227], "900 K": [842, 645, 446, 246]}, "seebeck_coefficient_with_scattering_by_density_of_states_microvolt_per_K": {"300 K": [687, 489, 294, 128], "600 K": [785, 587, 389, 197], "900 K": [820, 624, 426, 228]}, "seebeck_coefficient_by_axis_microvolt_per_K": {"a": {"300 K": [727, 529, 332, 144], "600 K": [812, 614, 416, 224], "900 K": [861, 672, 474, 279]}, "b": {"300 K": [735, 537, 343, 175], "600 K": [853, 655, 458, 267], "900 K": [889, 696, 498, 301]}, "c": {"300 K": [766, 568, 371, 184], "600 K": [821, 623, 424, 225], "900 K": [837, 638, 440, 239]}}, "conductivity_over_relaxation_time_1e18_per_ohm_m_s": {"300 K": [0.009, 0.09, 0.89, 8.4], "600 K": [0.0068, 0.068, 0.67, 6.4], "900 K": [0.0052, 0.051, 0.51, 4.9]}, "conductivity_over_relaxation_time_by_axis_1e18_per_ohm_m_s": {"a": {"300 K": [0.0024, 0.024, 0.24, 2.0], "600 K": [0.0015, 0.015, 0.15, 1.3], "900 K": [0.0012, 0.012, 0.12, 1.1]}, "b": {"300 K": [0.0015, 0.015, 0.15, 1.2], "600 K": [0.0012, 0.012, 0.12, 1.1], "900 K": [0.0011, 0.011, 0.11, 1.1]}, "c": {"300 K": [0.023, 0.23, 2.3, 22], "600 K": [0.018, 0.18, 1.8, 17], "900 K": [0.013, 0.13, 1.3, 12]}}, "undoped_seebeck_coefficient_microvolt_per_K": {"900 K": -68}, "undoped_seebeck_coefficient_with_scattering_by_density_of_states_microvolt_per_K": {"900 K": -395}, "undoped_seebeck_coefficient_by_axis_microvolt_per_K": {"a": {"900 K": -977}, "b": {"900 K": -684}, "c": {"900 K": 1157}}, "undoped_conductivity_over_relaxation_time_1e18_per_ohm_m_s": {"900 K": 0.00024}, "undoped_conductivity_over_relaxation_time_by_axis_1e18_per_ohm_m_s": {"a": {"900 K": 0.0003}, "b": {"900 K": 0.00014}, "c": {"900 K": 0.00029}}, "undoped_carriers_of_each_sign_per_cm3": {"900 K": 2.2e+16}, "fermi_level_below_the_valence_band_top_eV": {"300 K": [-0.16, -0.1, -0.04, 0.03], "600 K": [-0.39, -0.27, -0.15, -0.02], "900 K": [-0.63, -0.45, -0.27, -0.09]}, "conductivity_mass_in_electron_masses": {"300 K": [3.1, 3.1, 3.2, 3.4], "600 K": [4.2, 4.2, 4.2, 4.4], "900 K": [5.5, 5.5, 5.5, 5.8]}, "seebeck_mass_in_electron_masses": {"300 K": [7.9, 7.9, 8.0, 8.1], "600 K": [6.4, 6.4, 6.4, 6.0], "900 K": [5.0, 5.0, 5.0, 4.7]}, "highest_power_factor_over_relaxation_time_1e10_W_per_m_K2_s": {"300 K": 27, "600 K": 33, "900 K": 30}, "doping_at_that_power_factor_per_cm3": {"300 K": 1e+21, "600 K": 1e+21, "900 K": 1e+21}, "seebeck_coefficient_at_that_power_factor_microvolt_per_K": {"300 K": 181, "600 K": 227, "900 K": 246}, "gap_of_these_bands_eV": 1.81}, "ground_state": {"method": "r²SCAN", "program": "dft", "energy_above_hull_meV_per_atom": 5, "magnetic_order": "none"}, "notes_on_the_results": {"notes": ["The bands have a gap of 1.81 eV, against a gap of 1.87 eV without spin–orbit coupling.", "Within 0.3 eV of their top, the valence bands have maxima at the zone-boundary point k = (0.5, 0, 0.5) (2 valleys), at the zone-boundary point k = (0, 0.5, 0.5) (2 valleys, 0.06 eV lower) and at the zone-boundary point k = (0, 0.5, 0.5) (2 valleys, 0.20 eV lower). Here k is in the reciprocal axes of the conventional cell. Valleys with a barrier of under 15 meV between them count as one.", "The undoped values hang on the gap, and the coefficient above all on the assumption that electrons and holes have the same relaxation time. At 900 K they hold only for a perfect crystal, since a real one's defects can outnumber so few carriers. At 900 K the coefficient can be tens of μV/K off, since the sums count no state over 18 kT from the Fermi level. At 300 and 600 K the gap is too wide for the sums to give them.", "The highest power factor is sought among the dopings of 10¹⁷ to 10²¹ per cm³ that give the coefficient the carriers' own sign, and leave the Fermi level within 0.5 eV of the gap. At 300, 600 and 900 K it is still rising at one of those limits."]}, "run_times": {"this_property": ["r²SCAN+SOC single point with band energies, 2 runs (7 atoms, 96 k-points): 8 s (bands at 71 k-points) and 12 s (bands at 150 k-points) on 16 vCPUs (AMD EPYC).", "BoltzTraP2, band interpolation and Boltzmann transport (7 atoms, 7 bands, 181 irreducible k-points): 5 s on 4 vCPUs (AMD EPYC).", "BoltzTraP2, band interpolation and search for valleys (7 atoms, 7 bands, 181 irreducible k-points): 3 s on 4 vCPUs (AMD EPYC).", "Together these used 5.9 vCPU-minutes."]}}